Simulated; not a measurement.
{"formula": "YAu3Ga3", "space_group": "P2_1/m", "property": "optical response and colour of a metal", "method": {"name": "r²SCAN", "program": "dft", "known_error": "In our tests on 21 metals, its reflectance near 633 nm missed the measured one by 4 percentage points in the median, but by 19 to 28 in copper, TiN and AuAl₂, and in an earlier test by 38 in VN."}, "notes": ["The spectrum is that of independent particles, without local fields or spin–orbit coupling. The free electrons' damping isn't calculated, but taken as 0.1 eV. The transitions between bands are smeared by 0.1 eV, and their lifetimes, which would smooth peaks and dips, are left out.", "A reflectance is a flat surface's at normal incidence, and the colour is that of its mirror reflection in daylight. They and ε are means over polarisations. The film is free-standing and has that mean ε, and the sunlight is AM1.5G. The sphere is far smaller than the wavelength, and a value for a range is a mean over photon energy. The dip is the lowest clear local minimum from 390 to 750 nm, and its place is only rough.", "r²SCAN puts the filled d bands of Au too high, so any transitions from them begin too low, in a true metal by some tenths of an eV.", "The lowest plasmon is taken as the first energy at which ε₁ rises through zero with an ε₂ under 2, or under 5 if that zero is sharp. The strongest peak of energy loss can lie far higher. Over 8 eV ε₁ often grazes zero, so the plasmon can be many eV wide, and another zero could have counted. Its energy hasn't been tested against measurement."], "structure": {"cell": {"a": 7.013, "b": 4.461, "c": 8.875, "beta": 107.64}, "sites": [["Y", "2e", 0.158, 0.25, 0.2934], ["Au", "2e", 0.0857, 0.25, 0.6203], ["Au", "2e", 0.6726, 0.25, 0.4373], ["Au", "2e", 0.741, 0.25, 0.9531], ["Ga", "2e", 0.1007, 0.25, 0.9131], ["Ga", "2e", 0.493, 0.25, 0.6626], ["Ga", "2e", 0.4981, 0.25, 0.1215]], "relaxed_in": "r²SCAN", "starting_structure": "a calculated one from the Alexandria database"}, "values": {"unscreened_plasma_energy_of_free_electrons_eV": 4.43, "least_unscreened_plasma_energy_over_polarisations_eV": 3.23, "polarisation_of_plasmon_and_onset": "in the direction in which the crystal conducts best", "lowest_plasmon_eV": 13.21, "interband_onset_eV": null, "reflectance_percent": {"450 nm": 58, "550 nm": 59, "633 nm": 60, "650 nm": 60}, "permittivity_at_633_nm": {"ε1": -4.0, "ε2": 24}, "dip_in_reflectance": {"wavelength_nm": 480, "reflectance_percent": 56}, "interband_ε2": {"0.5 eV": 85, "0.75 eV": 55, "1 eV": 47, "1.25 eV": 34, "1.5 eV": 25, "2 eV": 23, "3 eV": 15, "5 eV": 6.2}, "plasmonic_quality_−ε1/ε2_at_633_nm": 0.17, "colour_CIELAB": {"L*": 81, "a*": 1, "b*": 1, "C*": 2}, "sunlight_absorbed_by_an_opaque_piece_percent": 35, "daylight_through_a_10_nm_film_percent": 21, "width_of_hyperbolic_range_eV": 0.0, "absorption_of_a_small_sphere_in_water_um2_per_um3": {"400 to 700 nm": 14, "700 to 1350 nm": 4.3}, "mean_interband_ε2_from_800_to_2500_nm": 46}, "ground_state": {"method": "r²SCAN", "program": "dft", "energy_above_hull_meV_per_atom": 8, "magnetic_order": "none"}, "notes_on_the_results": {"notes": ["The free electrons' plasma energy is 4.43 eV (6.1 along b, 3.4 nearly perpendicular to the ab plane and 3.2 at 7° from a). The plasmon is given for light polarised in the direction in which the crystal conducts best. With the transitions between bands, the lowest plasmon lies at 13.21 eV, where that polarisation's ε₁ rises through zero and ε₂, with the free electrons' part, is 1.1.", "For light polarised in the direction in which the crystal conducts best, the ε₂ of the transitions between bands is already over 1 at 0.3 eV, the lowest energy that is looked at, so no onset is given. A clear window, in which it stays under 1 just above the plasmon, is looked for only where the plasmon lies under 5 eV.", "At 633 nm, by axis, ε is −8.1 + 21i along b, −4.3 + 24i perpendicular to the bc plane and 0.25 + 26i along c. Depending on the polarisation, the reflectance runs from 58 to 63%, a contrast of 5 points.", "The absorption of a small sphere of it in water has no strong, clear peak between 0.5 and 5 eV, but rises to 86 μm² per μm³ by 5 eV. The sphere's plasmon needs ε₁ near −3.5 and a small ε₂.", "From 1.57 eV to 1.97 eV, ε₁ is negative for one polarisation and positive for another, and that is the widest of several such stretches. But to count as hyperbolic it has to be larger in size than ε₂ in both, and no such range is 0.05 eV wide. Within that stretch it comes nearest at 1.76 eV, where ε is −11 + 20i along b and 2.3 + 27i at 32° from c."]}, "run_times": {"this_property": ["r²SCAN single point with independent-particle optics (14 atoms, 240 k-points, 120-point k-mesh for the optics, 197 bands, k·p interpolation between the k-points): 74 s on 16 vCPUs (AMD EPYC)."]}}